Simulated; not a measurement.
{"formula": "FeAl", "space_group": "P4/mmm", "property": "relaxed structure and formation energy", "method": {"name": "r²SCAN", "program": "dft", "known_error": "On magnetic metals in our tests, it missed measured formation enthalpies by 0.08 eV per atom and volumes by 2% on average."}, "notes": ["A learned potential took the relaxation's first steps, and DFT finished it. No distortion of lower symmetry was looked for, except any that an order of spins or orbitals brings, so the crystal may be unstable against one.", "The hull is built from a list of measured and predicted phases of these elements, in the same method. Most of those were relaxed by a learned potential and then loosely by DFT, which in a few left the potential's cell as it was.", "In our tests the cohesive energies of 22 transition metals missed by 0.4 eV per atom on average, and a compound carries its elements' errors in proportion.", "The states at the Fermi level are averaged over about 0.1 eV.", "The formation energy is relative to ferromagnetic bcc Fe and fcc Al.", "A real form can lie above another if it is made at high pressure or temperature. DFT can also misrank two forms, as r²SCAN puts rutile above anatase, and hcp Co above bcc.", "r²SCAN puts the magnetic metals Cr, Fe and Co too low in energy beside many of their compounds, so one that has been made can seem unstable, most of all where that element is among its competing phases. In our tests, the formation energies of CoSb, Co₂P, Zr₂Co, HfCo₂, FeGe, FeSi and Cr₃Si lay about 0.1 to 0.2 eV per atom above measured ones, but those of Pt's alloys with Cr or Fe (CrPt₃, FePt, FePt₃ and Fe₃Pt) lay about as far below.", "r²SCAN can give a metal moments that are too large, or that the real one lacks, and can choose the wrong order."], "structure": {"cell": {"a": 3.052, "c": 2.711}, "sites": [["Fe", "1a", 0, 0, 0], ["Al", "1d", 0.5, 0.5, 0.5]], "relaxed_in": "r²SCAN", "before_relaxation": {"source": "a measured one from the Crystallography Open Database", "space_group": "Pm-3m", "cell": {"a": 2.91}, "sites": [["Fe", "1a", 0, 0, 0], ["Al", "1b", 0.5, 0.5, 0.5]]}}, "values": {"formation_energy_eV_per_atom": -0.198, "energy_above_hull_meV_per_atom": 45, "cohesive_energy_eV_per_atom": 4.33, "band_gap_eV": 0.0, "states_at_fermi_level_per_eV_per_atom": 0.5, "unenhanced_sommerfeld_coefficient_mJ_per_K2_per_mol_of_atoms": 1.18, "density_g_per_cm3": 5.45, "volume_Å3_per_atom": 12.63, "magnetic_order": "antiferromagnetic", "kind_of_order_is_decided_in_this_method": true, "net_moment_μB_per_formula_unit": 0.0, "dimensions_of_bonding": 3, "is_polar": false, "nearest_neighbours_Å": {"Fe–Al": 2.55}, "neighbours": {"Fe": "8 Al at 2.55 Å and 2 Fe at 2.71 Å", "Al": "8 Fe at 2.55 Å and 2 Al at 2.71 Å"}, "lowest_mixture_of_other_formulas": [{"formula": "Fe3Al4", "space_group": "C2/m", "share_of_atoms": 0.7, "formation_energy_eV_per_atom": -0.251, "structure_is_by_analogy": true}, {"formula": "Fe2Al", "space_group": "P-3m1", "share_of_atoms": 0.3, "formation_energy_eV_per_atom": -0.227, "structure_is_from": "Alexandria"}], "energy_above_that_mixture_meV_per_atom": 45}, "measured": ["Measured at an unlisted temperature, in space group Pm-3m: a = 2.910 Å (Makhlouf et al., Journal of Magnetism and Magnetic Materials 135, 257, 1994; COD 1541193). The relaxed volume is 2.5% larger. The relaxed crystal is less symmetric than the measured one: its cell's shape differs by strains of up to 7.9%.", "The measured enthalpy of formation is −0.26 eV per atom, taken here to be of the form with space group Pm-3m (quoted by Kulikov et al., arXiv:cond-mat/9712321, 1997).", "Measurements find no magnetic order (quoted by Sözen et al., arXiv:2101.06050, 2021).", "A measured enthalpy of formation is usually for about 298 K, and from the elements in their standard states. It includes zero-point motion and the heat that the compound and its elements take up from 0 K, which a calculated formation energy leaves out.", "Measured on AlFe (Pm-3m): band gap 0 eV (metallic, no gap).", "Measured on FeAl (Pm-3m): density 5.56 g/cm³.", "Measured on FeAl (Pm-3m): formation enthalpy -50 kJ/mol (thermochemical measurement).", "Measured on FeAl (Pm-3m): formation enthalpy -51.04 kJ/mol (298 K).", "Measured on AlFe (Pm-3m): volume 12.32 Å³/atom (diffraction)."], "notes_on_the_results": {"notes": ["The crystal's relaxation began in space group Pm-3m with 2 atoms in the primitive cell, and didn't keep that symmetry.", "Another structure of this formula, one built by analogy with a form of FeGa, in space group R-3m, lies 34 meV per atom below the crystal. That structure has a formation energy of −0.233 eV per atom and 13.1 Å³ per atom, and is listed with 26 atoms in its primitive cell. On its own mesh of k-points, that structure's gap is zero in r²SCAN (a full calculation may find another magnetic order)."]}, "run_times": {"relaxation_and_ground_state": ["r²SCAN single point, 21 runs: from 4 s (2 atoms, 3,456 k-points, light settings) to 49 s (8 atoms, 864 k-points, spin-polarised, light settings) on 4 vCPUs, summing to 4.3 min.", "r²SCAN relaxation, 5 runs (spin-polarised): from 33 s (2 atoms, 4,000 k-points, 4 steps) to 71 s (4 atoms, 784 k-points, 11 steps) on 4 vCPUs, summing to 3.7 min.", "r²SCAN relaxation (4 atoms, 4,056 k-points, spin-polarised, 6 steps): 38 s on 16 vCPUs (AMD EPYC).", "r²SCAN single point with band energies (4 atoms, 4,056 k-points, bands at 375 k-points, spin-polarised): 10 s on 16 vCPUs (Intel Xeon).", "Together these used 45 vCPU-minutes."]}}